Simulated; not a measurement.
{"material": "amorphous Ta₀.₉Pr₀.₁O₂.₄ on Si", "family": "amorphous insulators on silicon, germanium and other cubic channels", "design": {"channel": "Si", "host": "Ta", "guest": "Pr", "share": 0.1, "nitrogen": 0}, "what": "one periodic stack of amorphous Ta₀.₉Pr₀.₁O₂.₄ and Si(001), with two interfaces", "formula": "Pr3Ta27O88Si88", "method": "A stack is periodic, with two abrupt interfaces on Si(001), and has no native oxide, interlayer, hydrogen or fixed charge. The insulator has just enough extra anions to take the electrons of the faces' cut bonds. The insulator was melted and quenched between the faces by the learned potential PET-MAD, with every mass set to 25 u, under restraints that keep the channel whole, its back bonds free of anions, the anions apart and the film unpolarised. Then r²SCAN relaxed it for up to about eight steps at one k-point, with the channel's inner planes held, and lined up the two sides by the potentials at their atoms. The insulator's edges are medians over 6 cells of the glass alone, which PET-MAD quenched and r²SCAN relaxed. They are from PBE0 with 1/ε∞ of exact exchange, in one snapshot of PET-MAD's zero-point and 300 K vibrations. The channel's edges are HSE06's at r²SCAN's lattice, with the valence edge raised as spin–orbit coupling raises r²SCAN's. The code is our DFT code, but for the channel's lattice and spin–orbit shift and the glass's ε∞, which are VASP's.", "check_against_measurements": {"summary": "This method failed its check, against internal photoemission from one group on 12 channels and photoemission from seven groups on silicon. Between channels, a change in the insulator's conduction edge over the channel's valence edge was 0.68 eV off (root mean square), where 0.5 was allowed and predicting no change gives 0.70. A change of insulator was 0.69 eV off for electrons, against 0.64, and 0.87 for holes, against 0.92. Without silica, both were about twice as far off as predicting no change. Against internal photoemission, the conduction edges of insulators other than silica lay 0.5 eV too low on silicon, on average, and 0.5 eV too high on germanium. Barriers for holes were 0.7 eV too high on average, and Al₂O₃'s and HfO₂'s on silicon 0.9 to 2.3 eV too high. Nine of the alloy channels weren't compared, SiGe among them. The channel's gap, which the barrier for electrons subtracts, is unchecked, as are the density, the permittivity and the bonds.", "properties": {}}, "known_limit": "Where our DFT code holds a lanthanide's 4f shell in the core, it uses pslibrary's PAW files with an added f projector. That projector was set by agreement with VASP, so a repeat in VASP isn't wholly independent.", "caveats": ["The potential feels no long-range field, and it sets where the ions near the interface end up, and so the interface's dipole. Melting eight pairs again in r²SCAN moved their mean barriers by up to 0.7 eV, and the standard errors leave that out.", "A stack has a gap if r²SCAN gives it over 0.3 eV at its one k-point. The others are averaged in, and the mean is unsound if they are the majority.", "The learned potential treated Pr as La. DFT has Pr with its 4f shell in the core, so the edges leave out any 4f levels.", "By our own rule, a cell is partly crystallised if its cations' strongest Bragg peak is over half a perfect crystal's. Glassy ones have 0.15 to 0.4 of it, and some lie between.", "The hybrid's gaps of these glasses can miss those of real films by about 2 eV either way. Silica's is 9.9 eV against a measured 8.9 (Afanas'ev and Stesmans, 2000)."], "against_photoemission": "This very pair wasn't compared. In the check's Ta₂O₅ on Si, the barrier for holes is 0.53 eV above one group's measured value. This design may miss by another amount.", "this_stack": {"electron_barrier_ev": 0.978, "hole_barrier_ev": 3.486, "r2scan_gap_at_one_k_point_ev": 1.256}, "mean_of_all_stacks": {"electron_barrier_ev": 0.702, "hole_barrier_ev": 3.762, "percent_with_a_gap": 80.0}, "partly_crystallised": false, "strongest_bragg_peak_of_the_cations": 0.26, "mean_atom_of_the_channel_faces": {"bonds_to_insulator_anions": 2.0, "bonds_to_insulator_cations": 0.0, "bonds_along_the_face": 0.0, "share_with_under_four_bonds": 0.0}, "largest_force_left_ev_angstrom": 0.114, "quench_ps": 14.1, "structure_from_learned_potential": {"lattice_angstrom": [[10.88, 0.0, 0.0], [0.0, 10.88, 0.0], [0.0, 0.0, 31.558]], "sites_fractional": [["Si", 0.0189, 0.0201, 0.4322], ["Si", 0.2268, 0.2236, 0.4324], ["Si", 0.0448, 0.5448, 0.4322], ["Si", 0.2458, 0.7462, 0.4184], ["Si", 0.4419, 0.9483, 0.431], ["Si", 0.752, 0.2534, 0.4331], ["Si", 0.5268, 0.5222, 0.4303], ["Si", 0.7369, 0.7209, 0.4291], ["Si", 0.1284, 0.3784, 0.3915], ["Si", 0.3682, 0.1157, 0.3891], ["Si", 0.1166, 0.8811, 0.3843], ["Si", 0.382, 0.6178, 0.3844], ["Si", 0.6284, 0.3745, 0.3883], ["Si", 0.8746, 0.1264, 0.3897], ["Si", 0.6193, 0.871, 0.3923], ["Si", 0.8821, 0.6206, 0.3873], ["Si", 0.9997, 0.2535, 0.3467], ["Si", 0.2475, 0.0003, 0.3429], ["Si", 0.9962, 0.7504, 0.3435], ["Si", 0.2506, 0.4947, 0.3445], ["Si", 0.4983, 0.2469, 0.3469], ["Si", 0.7465, 0.999, 0.3476], ["Si", 0.5033, 0.7512, 0.3442], ["Si", 0.7528, 0.4976, 0.3446], ["Si", 0.125, 0.125, 0.3016], ["Si", 0.375, 0.375, 0.3016], ["Si", 0.125, 0.625, 0.3016], ["Si", 0.375, 0.875, 0.3016], ["Si", 0.625, 0.125, 0.3016], ["Si", 0.875, 0.375, 0.3016], ["Si", 0.625, 0.625, 0.3016], ["Si", 0.875, 0.875, 0.3016], ["Si", 0.0, 0.0, 0.2586], ["Si", 0.25, 0.25, 0.2586], ["Si", 0.0, 0.5, 0.2586], ["Si", 0.25, 0.75, 0.2586], ["Si", 0.5, 0.0, 0.2586], ["Si", 0.75, 0.25, 0.2586], ["Si", 0.5, 0.5, 0.2586], ["Si", 0.75, 0.75, 0.2586], ["Si", 0.125, 0.375, 0.2155], ["Si", 0.375, 0.125, 0.2155], ["Si", 0.125, 0.875, 0.2155], ["Si", 0.375, 0.625, 0.2155], ["Si", 0.625, 0.375, 0.2155], ["Si", 0.875, 0.125, 0.2155], ["Si", 0.625, 0.875, 0.2155], ["Si", 0.875, 0.625, 0.2155], ["Si", 0.0, 0.25, 0.1724], ["Si", 0.25, 0.0, 0.1724], ["Si", 0.0, 0.75, 0.1724], ["Si", 0.25, 0.5, 0.1724], ["Si", 0.5, 0.25, 0.1724], ["Si", 0.75, 0.0, 0.1724], ["Si", 0.5, 0.75, 0.1724], ["Si", 0.75, 0.5, 0.1724], ["Si", 0.125, 0.125, 0.1293], ["Si", 0.375, 0.375, 0.1293], ["Si", 0.125, 0.625, 0.1293], ["Si", 0.375, 0.875, 0.1293], ["Si", 0.625, 0.125, 0.1293], ["Si", 0.875, 0.375, 0.1293], ["Si", 0.625, 0.625, 0.1293], ["Si", 0.875, 0.875, 0.1293], ["Si", 0.0038, 0.0033, 0.0856], ["Si", 0.2449, 0.2505, 0.0844], ["Si", 0.0069, 0.4967, 0.0867], ["Si", 0.2471, 0.7517, 0.0847], ["Si", 0.5012, 0.0005, 0.0859], ["Si", 0.7467, 0.2498, 0.0859], ["Si", 0.4992, 0.5008, 0.086], ["Si", 0.7485, 0.7472, 0.0888], ["Si", 0.1217, 0.3755, 0.0381], ["Si", 0.3764, 0.128, 0.0429], ["Si", 0.1268, 0.8824, 0.0401], ["Si", 0.3737, 0.6243, 0.0426], ["Si", 0.6172, 0.3703, 0.0426], ["Si", 0.8758, 0.1272, 0.0434], ["Si", 0.6216, 0.8629, 0.0452], ["Si", 0.8807, 0.6275, 0.0488], ["Si", 0.9603, 0.2794, 0.9967], ["Si", 0.2802, 0.9857, 0.9978], ["Si", 0.9738, 0.7724, 0.0035], ["Si", 0.2726, 0.4843, 0.9977], ["Si", 0.4743, 0.2666, 0.9959], ["Si", 0.7693, 0.9706, 0.0083], ["Si", 0.4773, 0.7661, 0.9983], ["Si", 0.7608, 0.495, 0.0092], ["O", 0.3485, 0.5929, 0.8333], ["Ta", 0.8642, 0.8668, 0.515], ["Ta", 0.3286, 0.1144, 0.9004], ["O", 0.5813, 0.0157, 0.5645], ["Ta", 0.6889, 0.6576, 0.6862], ["O", 0.8362, 0.3356, 0.4652], ["O", 0.2066, 0.926, 0.6382], ["O", 0.0168, 0.9723, 0.8271], ["O", 0.9499, 0.4986, 0.9149], ["O", 0.8414, 0.174, 0.784], ["O", 0.1223, 0.1235, 0.4461], ["Ta", 0.5948, 0.0721, 0.5077], ["O", 0.4745, 0.5064, 0.8997], ["O", 0.7396, 0.9319, 0.801], ["O", 0.6152, 0.7951, 0.712], ["Pr", 0.8674, 0.8338, 0.8585], ["Ta", 0.2706, 0.65, 0.7856], ["O", 0.7396, 0.4849, 0.5278], ["O", 0.9449, 0.2713, 0.5423], ["O", 0.9664, 0.0245, 0.6411], ["O", 0.6941, 0.987, 0.6364], ["O", 0.018, 0.8002, 0.5368], ["O", 0.6855, 0.0391, 0.9733], ["O", 0.2558, 0.0483, 0.9509], ["O", 0.3645, 0.3406, 0.8221], ["Ta", 0.3392, 0.4418, 0.8702], ["O", 0.5633, 0.0884, 0.7531], ["O", 0.8563, 0.6883, 0.7159], ["O", 0.4992, 0.1062, 0.6692], ["O", 0.2856, 0.7115, 0.6748], ["O", 0.4706, 0.8491, 0.6375], ["O", 0.5517, 0.6053, 0.5757], ["O", 0.4635, 0.0049, 0.4789], ["Ta", 0.6178, 0.5961, 0.9212], ["O", 0.8759, 0.6733, 0.807], ["O", 0.6587, 0.1746, 0.4627], ["O", 0.2862, 0.274, 0.4776], ["O", 0.8706, 0.8744, 0.9877], ["O", 0.8217, 0.7577, 0.469], ["O", 0.767, 0.2219, 0.6947], ["Ta", 0.4078, 0.3476, 0.5122], ["O", 0.5191, 0.6162, 0.6739], ["O", 0.9324, 0.4366, 0.7689], ["Ta", 0.086, 0.6009, 0.9164], ["Ta", 0.0457, 0.6734, 0.5759], ["O", 0.7021, 0.6891, 0.8852], ["O", 0.2449, 0.0534, 0.8558], ["O", 0.1173, 0.2495, 0.8122], ["O", 0.312, 0.284, 0.9001], ["O", 0.1768, 0.4902, 0.8777], ["O", 0.2483, 0.4292, 0.6609], ["O", 0.4, 0.6913, 0.7514], ["O", 0.9638, 0.96, 0.4744], ["O", 0.3755, 0.9324, 0.7162], ["O", 0.0584, 0.7226, 0.8788], ["O", 0.8716, 0.0124, 0.5562], ["Ta", 0.7151, 0.5982, 0.5767], ["O", 0.0059, 0.7188, 0.6294], ["O", 0.2854, 0.1103, 0.7711], ["O", 0.2535, 0.1584, 0.675], ["O", 0.704, 0.5892, 0.9752], ["Ta", 0.5197, 0.002, 0.6208], ["O", 0.2332, 0.479, 0.7703], ["Pr", 0.089, 0.8269, 0.6867], ["Ta", 0.8932, 0.4189, 0.5156], ["O", 0.3461, 0.4104, 0.5598], ["O", 0.7479, 0.2081, 0.9031], ["O", 0.1504, 0.6503, 0.4427], ["O", 0.4868, 0.0585, 0.8869], ["O", 0.5171, 0.7148, 0.9522], ["O", 0.1014, 0.9575, 0.7449], ["O", 0.1172, 0.2891, 0.733], ["Ta", 0.964, 0.135, 0.5803], ["O", 0.0992, 0.6707, 0.7538], ["O", 0.0033, 0.5052, 0.4799], ["O", 0.23, 0.8149, 0.805], ["O", 0.3793, 0.8767, 0.9884], ["O", 0.5235, 0.2341, 0.5285], ["O", 0.341, 0.8407, 0.4436], ["Ta", 0.2181, 0.0791, 0.6184], ["O", 0.2239, 0.552, 0.9555], ["O", 0.9023, 0.3338, 0.8531], ["O", 0.9528, 0.5294, 0.5621], ["O", 0.0272, 0.7007, 0.9634], ["Ta", 0.641, 0.083, 0.9178], ["O", 0.7158, 0.9578, 0.4971], ["Ta", 0.2623, 0.3053, 0.7735], ["O", 0.7497, 0.4493, 0.6137], ["Ta", 0.8536, 0.35, 0.9126], ["O", 0.2092, 0.6416, 0.5763], ["O", 0.3757, 0.0858, 0.5967], ["O", 0.7225, 0.9581, 0.8932], ["Ta", 0.9582, 0.2927, 0.8003], ["O", 0.7362, 0.6894, 0.6323], ["Ta", 0.4082, 0.1063, 0.7221], ["Ta", 0.1629, 0.9752, 0.799], ["O", 0.3749, 0.3779, 0.9859], ["O", 0.7101, 0.4411, 0.9126], ["O", 0.8177, 0.9873, 0.7161], ["Ta", 0.8153, 0.0745, 0.6622], ["O", 0.9775, 0.3922, 0.669], ["O", 0.8482, 0.3858, 0.9855], ["O", 0.7816, 0.7435, 0.5516], ["O", 0.0956, 0.2262, 0.6213], ["Pr", 0.3652, 0.5664, 0.6166], ["Ta", 0.8107, 0.3685, 0.6613], ["Ta", 0.143, 0.3095, 0.6738], ["O", 0.4716, 0.4677, 0.4752], ["Ta", 0.7319, 0.0495, 0.763], ["O", 0.7371, 0.484, 0.6985], ["Ta", 0.4317, 0.7728, 0.6968], ["Ta", 0.9395, 0.6116, 0.76], ["O", 0.8377, 0.2135, 0.6203], ["O", 0.1186, 0.0644, 0.5673], ["O", 0.5098, 0.1965, 0.9525], ["O", 0.3864, 0.2837, 0.7322], ["O", 0.6297, 0.6235, 0.4445], ["O", 0.974, 0.2493, 0.9462]]}, "structure_after_r2scan": {"lattice_angstrom": [[10.88, 0.0, 0.0], [0.0, 10.88, 0.0], [0.0, 0.0, 31.558]], "sites_fractional": [["Si", 0.0166, 0.0196, 0.4304], ["Si", 0.2225, 0.2228, 0.4319], ["Si", 0.0497, 0.5468, 0.4317], ["Si", 0.2503, 0.7489, 0.4181], ["Si", 0.4455, 0.9508, 0.4316], ["Si", 0.764, 0.2548, 0.432], ["Si", 0.5242, 0.5263, 0.4293], ["Si", 0.7376, 0.7202, 0.4283], ["Si", 0.1295, 0.3795, 0.391], ["Si", 0.3682, 0.1163, 0.39], ["Si", 0.1178, 0.8807, 0.3845], ["Si", 0.3835, 0.6211, 0.383], ["Si", 0.6266, 0.3721, 0.3904], ["Si", 0.8781, 0.1278, 0.3873], ["Si", 0.6212, 0.873, 0.3928], ["Si", 0.8839, 0.6202, 0.3875], ["Si", 0.0025, 0.2555, 0.3453], ["Si", 0.2479, 0.0008, 0.343], ["Si", 0.997, 0.7503, 0.3433], ["Si", 0.2517, 0.496, 0.344], ["Si", 0.4983, 0.2465, 0.3471], ["Si", 0.7468, 0.9995, 0.3469], ["Si", 0.5057, 0.7538, 0.3437], ["Si", 0.7522, 0.4959, 0.3454], ["Si", 0.125, 0.125, 0.3016], ["Si", 0.375, 0.375, 0.3016], ["Si", 0.125, 0.625, 0.3016], ["Si", 0.375, 0.875, 0.3016], ["Si", 0.625, 0.125, 0.3016], ["Si", 0.875, 0.375, 0.3016], ["Si", 0.625, 0.625, 0.3016], ["Si", 0.875, 0.875, 0.3016], ["Si", 0.0, 0.0, 0.2586], ["Si", 0.25, 0.25, 0.2586], ["Si", 0.0, 0.5, 0.2586], ["Si", 0.25, 0.75, 0.2586], ["Si", 0.5, 0.0, 0.2586], ["Si", 0.75, 0.25, 0.2586], ["Si", 0.5, 0.5, 0.2586], ["Si", 0.75, 0.75, 0.2586], ["Si", 0.125, 0.375, 0.2155], ["Si", 0.375, 0.125, 0.2155], ["Si", 0.125, 0.875, 0.2155], ["Si", 0.375, 0.625, 0.2155], ["Si", 0.625, 0.375, 0.2155], ["Si", 0.875, 0.125, 0.2155], ["Si", 0.625, 0.875, 0.2155], ["Si", 0.875, 0.625, 0.2155], ["Si", 0.0, 0.25, 0.1724], ["Si", 0.25, 0.0, 0.1724], ["Si", 0.0, 0.75, 0.1724], ["Si", 0.25, 0.5, 0.1724], ["Si", 0.5, 0.25, 0.1724], ["Si", 0.75, 0.0, 0.1724], ["Si", 0.5, 0.75, 0.1724], ["Si", 0.75, 0.5, 0.1724], ["Si", 0.125, 0.125, 0.1293], ["Si", 0.375, 0.375, 0.1293], ["Si", 0.125, 0.625, 0.1293], ["Si", 0.375, 0.875, 0.1293], ["Si", 0.625, 0.125, 0.1293], ["Si", 0.875, 0.375, 0.1293], ["Si", 0.625, 0.625, 0.1293], ["Si", 0.875, 0.875, 0.1293], ["Si", 0.0035, 0.0038, 0.0851], ["Si", 0.2448, 0.251, 0.0846], ["Si", 0.0066, 0.497, 0.087], ["Si", 0.2478, 0.7524, 0.0846], ["Si", 0.5012, 0.0004, 0.0863], ["Si", 0.7467, 0.2495, 0.0857], ["Si", 0.5004, 0.5002, 0.0857], ["Si", 0.7484, 0.747, 0.0891], ["Si", 0.1226, 0.3779, 0.038], ["Si", 0.3758, 0.1273, 0.0435], ["Si", 0.1278, 0.8834, 0.0394], ["Si", 0.3768, 0.6266, 0.0426], ["Si", 0.6184, 0.3697, 0.0415], ["Si", 0.8744, 0.1275, 0.0424], ["Si", 0.6217, 0.8634, 0.0458], ["Si", 0.8808, 0.6277, 0.0492], ["Si", 0.963, 0.2799, 0.9973], ["Si", 0.2822, 0.9876, 0.9971], ["Si", 0.9745, 0.7713, 0.0042], ["Si", 0.2756, 0.4871, 0.9985], ["Si", 0.4706, 0.2657, 0.9965], ["Si", 0.7688, 0.9681, 0.0081], ["Si", 0.4797, 0.7689, 0.9982], ["Si", 0.7635, 0.4953, 0.0092], ["O", 0.3823, 0.5971, 0.8275], ["Ta", 0.8653, 0.8627, 0.5139], ["Ta", 0.3425, 0.1247, 0.9018], ["O", 0.6068, 0.0662, 0.5672], ["Ta", 0.6983, 0.6441, 0.6849], ["O", 0.8493, 0.3434, 0.4617], ["O", 0.2197, 0.925, 0.6355], ["O", 0.0369, 0.9841, 0.8255], ["O", 0.983, 0.4885, 0.9138], ["O", 0.8659, 0.185, 0.7779], ["O", 0.1189, 0.1219, 0.4459], ["Ta", 0.6054, 0.0769, 0.507], ["O", 0.495, 0.5157, 0.8976], ["O", 0.762, 0.9526, 0.7994], ["O", 0.6285, 0.788, 0.7091], ["Pr", 0.8824, 0.8514, 0.8577], ["Ta", 0.2906, 0.6596, 0.784], ["O", 0.7449, 0.4796, 0.5254], ["O", 0.9518, 0.2703, 0.5401], ["O", 0.9826, 0.016, 0.638], ["O", 0.7058, 0.9759, 0.6356], ["O", 0.0219, 0.8009, 0.536], ["O", 0.6795, 0.0261, 0.9719], ["O", 0.2606, 0.0542, 0.9504], ["O", 0.3835, 0.3508, 0.8188], ["Ta", 0.3598, 0.4528, 0.8678], ["O", 0.5806, 0.0953, 0.7503], ["O", 0.8649, 0.6703, 0.7153], ["O", 0.5137, 0.1204, 0.6663], ["O", 0.3009, 0.7137, 0.671], ["O", 0.4838, 0.8604, 0.6343], ["O", 0.5625, 0.598, 0.5764], ["O", 0.4709, 0.0094, 0.4792], ["Ta", 0.6338, 0.6119, 0.9197], ["O", 0.8903, 0.6994, 0.805], ["O", 0.6956, 0.1612, 0.465], ["O", 0.274, 0.2797, 0.4772], ["O", 0.8702, 0.8718, 0.9875], ["O", 0.823, 0.7525, 0.4688], ["O", 0.7749, 0.2054, 0.6936], ["Ta", 0.4, 0.3552, 0.5092], ["O", 0.5271, 0.6164, 0.6695], ["O", 0.9516, 0.4496, 0.777], ["Ta", 0.0994, 0.6103, 0.9167], ["Ta", 0.0474, 0.6743, 0.5754], ["O", 0.7161, 0.7181, 0.887], ["O", 0.2633, 0.0629, 0.8557], ["O", 0.1397, 0.2598, 0.8111], ["O", 0.3265, 0.2958, 0.8966], ["O", 0.2044, 0.5181, 0.8746], ["O", 0.2505, 0.432, 0.6573], ["O", 0.4108, 0.7054, 0.7473], ["O", 0.9532, 0.9604, 0.4718], ["O", 0.3946, 0.9397, 0.7121], ["O", 0.0593, 0.7338, 0.8804], ["O", 0.8802, 0.0122, 0.5539], ["Ta", 0.7262, 0.5873, 0.5756], ["O", 0.0153, 0.7223, 0.6292], ["O", 0.3068, 0.1157, 0.7696], ["O", 0.2614, 0.161, 0.6721], ["O", 0.708, 0.5888, 0.9746], ["Ta", 0.5338, 0.0172, 0.6193], ["O", 0.2498, 0.4882, 0.768], ["Pr", 0.1109, 0.8239, 0.6855], ["Ta", 0.9018, 0.4195, 0.5138], ["O", 0.3531, 0.408, 0.5607], ["O", 0.7355, 0.2342, 0.9137], ["O", 0.156, 0.6517, 0.442], ["O", 0.4972, 0.0619, 0.8859], ["O", 0.5259, 0.7216, 0.9521], ["O", 0.1279, 0.9579, 0.7446], ["O", 0.1323, 0.2962, 0.7315], ["Ta", 0.9732, 0.1344, 0.5775], ["O", 0.1149, 0.6813, 0.7523], ["O", 0.0149, 0.5093, 0.4807], ["O", 0.2487, 0.82, 0.807], ["O", 0.3803, 0.8777, 0.9871], ["O", 0.5215, 0.2426, 0.5164], ["O", 0.3453, 0.8424, 0.4439], ["Ta", 0.226, 0.0786, 0.6165], ["O", 0.2343, 0.5588, 0.9559], ["O", 0.9149, 0.314, 0.8557], ["O", 0.9515, 0.5297, 0.5627], ["O", 0.0287, 0.6976, 0.9642], ["Ta", 0.6462, 0.0898, 0.9182], ["O", 0.7046, 0.9381, 0.5034], ["Ta", 0.2795, 0.3164, 0.7713], ["O", 0.7552, 0.4341, 0.6119], ["Ta", 0.8652, 0.355, 0.9135], ["O", 0.21, 0.6393, 0.5747], ["O", 0.3828, 0.0836, 0.5939], ["O", 0.7499, 0.993, 0.8893], ["Ta", 0.9772, 0.2963, 0.8022], ["O", 0.7544, 0.6729, 0.6322], ["Ta", 0.4267, 0.1119, 0.7219], ["Ta", 0.1848, 0.9812, 0.7991], ["O", 0.3741, 0.3782, 0.9858], ["O", 0.7411, 0.47, 0.9061], ["O", 0.839, 0.9799, 0.7147], ["Ta", 0.831, 0.0607, 0.6599], ["O", 0.9789, 0.3851, 0.6692], ["O", 0.8534, 0.3903, 0.9842], ["O", 0.7916, 0.7348, 0.5522], ["O", 0.0995, 0.2252, 0.6198], ["Pr", 0.3706, 0.5647, 0.6138], ["Ta", 0.8138, 0.3553, 0.6604], ["Ta", 0.1497, 0.3099, 0.6718], ["O", 0.4581, 0.4813, 0.4736], ["Ta", 0.7539, 0.0611, 0.7586], ["O", 0.7334, 0.4687, 0.697], ["Ta", 0.4492, 0.7791, 0.6913], ["Ta", 0.956, 0.6206, 0.7617], ["O", 0.8475, 0.2034, 0.6194], ["O", 0.1289, 0.0678, 0.5647], ["O", 0.4976, 0.1925, 0.9523], ["O", 0.4002, 0.2893, 0.7289], ["O", 0.6296, 0.6244, 0.4439], ["O", 0.9795, 0.2466, 0.9472]]}, "definitions": "The barrier for holes is the channel's valence edge less the insulator's, and that for electrons is the insulator's conduction edge less the channel's. By our own rule, the glass's valence edge passes over one filled level for every 20 anions, which in oxides usually puts it 0.2 to 0.7 eV under the highest, and with nitrogen can put it further. Its conduction edge passes over up to as many empty levels that are spread over fewer than ten atoms.", "run_times": ["r²SCAN and HSE06 on the channel's crystal in our DFT code (8 atoms): 26 s on 16 vCPUs (Intel Xeon).", "melt, quench and vibrations of the glass with PET-MAD, 6 runs (102 atoms): 1,433 to 1,548 s each on 4 vCPUs (AMD EPYC).", "r²SCAN relaxation of the glass in our DFT code, 6 runs (102 atoms): 159 to 474 s each on 16 vCPUs (AMD EPYC, Intel Xeon).", "levels of the glass in our DFT code, once with HSE06 and twice with dielectric-dependent PBE0, 6 runs (102 atoms): 271 to 498 s each on 16 vCPUs (AMD EPYC).", "melt and quench of the insulator on the channel with PET-MAD, 10 runs (206 atoms): 801 to 2,686 s each on 16 vCPUs (AMD EPYC, Intel Xeon).", "r²SCAN relaxation of the stack in our DFT code, 10 runs (206 atoms): 168 to 397 s each on 16 vCPUs (Intel Xeon)."]}